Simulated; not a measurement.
{"material": "amorphous Hf₀.₈Zr₀.₂O₂ on Si", "family": "amorphous oxides melted in DFT on cubic channels", "design": {"channel": "Si", "host": "Hf", "guest": "Zr", "share": 0.2, "nitrogen": 0}, "what": "one periodic stack of amorphous Hf₀.₈Zr₀.₂O₂ and Si(001), with two interfaces", "formula": "Hf28Zr7O86Si88", "method": "A stack is periodic, with two abrupt interfaces on Si(001), and has no native oxide, interlayer, hydrogen or fixed charge. The insulator has just enough extra anions to take the electrons of the faces' cut bonds. The insulator was first melted and quenched between the faces by the learned potential PET-MAD. It was melted again by Langevin dynamics in r²SCAN (420 eV, Γ point, steps of 3 fs, every mass set to 25 u), for 3.6 ps at 4500 K, and cooled over 8.1 ps. The channel was held as the potential had left it, and its outer three planes were freed below 1100 K. Then r²SCAN relaxed it for up to about eight steps at one k-point, with the channel's inner planes held, and lined up the two sides by the potentials at their atoms. The insulator's edges are medians over 6 cells of the glass alone, which PET-MAD quenched and r²SCAN relaxed. They are from PBE0 with 1/ε∞ of exact exchange, in one snapshot of PET-MAD's zero-point and 300 K vibrations. The channel's edges are HSE06's at r²SCAN's lattice, with the valence edge raised as spin–orbit coupling raises r²SCAN's. The code is our DFT code, but for the channel's lattice and spin–orbit shift and the glass's ε∞, which are VASP's.", "check_against_measurements": {"summary": "This method failed its check, on eight pairs whose measured values were already known, all by internal photoemission in one group. The insulator's conduction edge over the channel's valence edge was 0.46 eV off about its mean miss (root mean square), where 0.35 was asked. The same stacks gave about 0.6 without the DFT melt, and one value for every pair would give 0.22. The edge lay 0.4 eV too low on silicon, on average, with ZrO₂'s 0.9 eV too low, and 0.4 eV too high on Ge and GaAs. Barriers for holes weren't scored. The channel's gap, which the barrier for electrons subtracts, is unchecked, as are the density, the permittivity and the bonds.", "properties": {}}, "caveats": ["The channel's faces keep much of the shape that the potential gave them. In trials, about three quarters of silicon's bonds to the insulator outlasted the DFT melt, and a third of Ge's and GaAs's. A silica-rich glass may melt only in part, as half or more of a silica layer's bonds outlasted it too.", "A stack has a gap if r²SCAN gives it over 0.3 eV at its one k-point. The others are averaged in, and the mean is unsound if they are the majority.", "By our own rule, a cell is partly crystallised if its cations' strongest Bragg peak is over half a perfect crystal's. Glassy ones have 0.15 to 0.4 of it, and some lie between.", "The hybrid's gaps of these glasses can miss those of real films by about 2 eV either way. Silica's is 9.9 eV against a measured 8.9 (Afanas'ev and Stesmans, 2000)."], "against_photoemission": "This very pair wasn't compared. In the check's HfO₂ on Si, the insulator's conduction edge over the channel's valence edge is 0.22 eV below the median of 3 series of measurements (whose values span 0.1 eV), and the barrier for holes is 0.84 eV above the median of 6 series of measurements (whose values span 0.6 eV). In the check's Hf₀.₉Si₀.₁O₂ on Si, without the DFT melt, the insulator's conduction edge over the channel's valence edge is 0.25 eV below one group's measured value, and the barrier for holes is 0.63 eV above one group's measured value. This design may miss by another amount.", "this_stack": {"electron_barrier_ev": 1.289, "hole_barrier_ev": 3.66, "r2scan_gap_at_one_k_point_ev": 1.36}, "mean_of_all_stacks": {"electron_barrier_ev": 1.393, "hole_barrier_ev": 3.556, "percent_with_a_gap": 100.0}, "partly_crystallised": false, "strongest_bragg_peak_of_the_cations": 0.239, "mean_atom_of_the_channel_faces": {"bonds_to_insulator_anions": 2.0, "bonds_to_insulator_cations": 0.0, "bonds_along_the_face": 0.0, "share_with_under_four_bonds": 0.062}, "largest_force_left_ev_angstrom": 0.524, "without_the_dft_melt": {"electron_barrier_ev": 1.347, "hole_barrier_ev": 3.603}, "share_of_face_bonds_that_outlasted_the_dft_melt": 0.69, "share_of_insulator_bonds_that_outlasted_it": 0.15, "oxygen_oxygen_bonds": 0, "structure_from_learned_potential": {"lattice_angstrom": [[10.88, 0.0, 0.0], [0.0, 10.88, 0.0], [0.0, 0.0, 29.698]], "sites_fractional": [["Si", 0.9863, 0.9772, 0.4573], ["Si", 0.285, 0.2936, 0.4608], ["Si", 0.9628, 0.4833, 0.4641], ["Si", 0.2895, 0.7564, 0.4602], ["Si", 0.4624, 0.9955, 0.4647], ["Si", 0.7687, 0.2651, 0.4547], ["Si", 0.497, 0.5073, 0.4525], ["Si", 0.7802, 0.7661, 0.4572], ["Si", 0.1236, 0.3862, 0.4192], ["Si", 0.372, 0.1356, 0.4138], ["Si", 0.1341, 0.8663, 0.4163], ["Si", 0.3836, 0.6337, 0.4056], ["Si", 0.6297, 0.3782, 0.4112], ["Si", 0.8835, 0.1252, 0.4116], ["Si", 0.6228, 0.8846, 0.4192], ["Si", 0.8774, 0.623, 0.4107], ["Si", 0.0082, 0.2551, 0.3684], ["Si", 0.2487, 0.0017, 0.3685], ["Si", 0.0059, 0.75, 0.3672], ["Si", 0.2476, 0.5023, 0.3674], ["Si", 0.5023, 0.251, 0.3667], ["Si", 0.7492, 0.0018, 0.3684], ["Si", 0.5111, 0.7617, 0.3657], ["Si", 0.7505, 0.5029, 0.3652], ["Si", 0.125, 0.125, 0.3205], ["Si", 0.375, 0.375, 0.3205], ["Si", 0.125, 0.625, 0.3205], ["Si", 0.375, 0.875, 0.3205], ["Si", 0.625, 0.125, 0.3205], ["Si", 0.875, 0.375, 0.3205], ["Si", 0.625, 0.625, 0.3205], ["Si", 0.875, 0.875, 0.3205], ["Si", 0.0, 0.0, 0.2748], ["Si", 0.25, 0.25, 0.2748], ["Si", 0.0, 0.5, 0.2748], ["Si", 0.25, 0.75, 0.2748], ["Si", 0.5, 0.0, 0.2748], ["Si", 0.75, 0.25, 0.2748], ["Si", 0.5, 0.5, 0.2748], ["Si", 0.75, 0.75, 0.2748], ["Si", 0.125, 0.375, 0.229], ["Si", 0.375, 0.125, 0.229], ["Si", 0.125, 0.875, 0.229], ["Si", 0.375, 0.625, 0.229], ["Si", 0.625, 0.375, 0.229], ["Si", 0.875, 0.125, 0.229], ["Si", 0.625, 0.875, 0.229], ["Si", 0.875, 0.625, 0.229], ["Si", 0.0, 0.25, 0.1832], ["Si", 0.25, 0.0, 0.1832], ["Si", 0.0, 0.75, 0.1832], ["Si", 0.25, 0.5, 0.1832], ["Si", 0.5, 0.25, 0.1832], ["Si", 0.75, 0.0, 0.1832], ["Si", 0.5, 0.75, 0.1832], ["Si", 0.75, 0.5, 0.1832], ["Si", 0.125, 0.125, 0.1374], ["Si", 0.375, 0.375, 0.1374], ["Si", 0.125, 0.625, 0.1374], ["Si", 0.375, 0.875, 0.1374], ["Si", 0.625, 0.125, 0.1374], ["Si", 0.875, 0.375, 0.1374], ["Si", 0.625, 0.625, 0.1374], ["Si", 0.875, 0.875, 0.1374], ["Si", 0.0025, 0.999, 0.0908], ["Si", 0.2491, 0.2495, 0.0901], ["Si", 0.9999, 0.5017, 0.0897], ["Si", 0.2492, 0.7469, 0.0924], ["Si", 0.5018, 0.0028, 0.0899], ["Si", 0.7504, 0.2479, 0.0891], ["Si", 0.504, 0.4992, 0.0908], ["Si", 0.7497, 0.7483, 0.0896], ["Si", 0.1272, 0.3777, 0.0434], ["Si", 0.3748, 0.1263, 0.043], ["Si", 0.124, 0.8665, 0.046], ["Si", 0.377, 0.6264, 0.047], ["Si", 0.6255, 0.3755, 0.0421], ["Si", 0.8812, 0.1229, 0.043], ["Si", 0.6288, 0.878, 0.0433], ["Si", 0.8742, 0.6243, 0.0417], ["Si", 0.9839, 0.2717, 0.9973], ["Si", 0.2644, 0.9753, 0.002], ["Si", 0.9847, 0.7641, 0.9955], ["Si", 0.2742, 0.4863, 0.9996], ["Si", 0.4773, 0.2746, 0.9965], ["Si", 0.7804, 0.9756, 0.9973], ["Si", 0.4764, 0.7741, 0.0018], ["Si", 0.7711, 0.4783, 0.9948], ["Hf", 0.2509, 0.5486, 0.7406], ["Zr", 0.9162, 0.6293, 0.5684], ["O", 0.1692, 0.898, 0.7358], ["O", 0.8581, 0.1967, 0.7665], ["O", 0.377, 0.874, 0.4762], ["O", 0.025, 0.2392, 0.9457], ["O", 0.373, 0.3795, 0.9859], ["O", 0.3273, 0.0697, 0.6904], ["O", 0.1586, 0.4569, 0.7924], ["O", 0.3694, 0.3543, 0.8564], ["O", 0.476, 0.6397, 0.5789], ["Hf", 0.4591, 0.5037, 0.8299], ["O", 0.4398, 0.9255, 0.7656], ["Zr", 0.4995, 0.6714, 0.6468], ["O", 0.3372, 0.0985, 0.8908], ["O", 0.5153, 0.715, 0.9537], ["Zr", 0.1445, 0.6313, 0.9025], ["O", 0.8769, 0.8769, 0.4686], ["O", 0.744, 0.3311, 0.5962], ["O", 0.0085, 0.9831, 0.8885], ["O", 0.8684, 0.632, 0.7622], ["O", 0.6417, 0.1075, 0.7738], ["Hf", 0.37, 0.5333, 0.5393], ["O", 0.6086, 0.0178, 0.676], ["O", 0.6091, 0.3855, 0.8497], ["Hf", 0.5378, 0.4356, 0.7237], ["O", 0.3333, 0.6017, 0.8651], ["Hf", 0.1587, 0.7974, 0.7941], ["O", 0.8194, 0.9261, 0.6109], ["O", 0.6649, 0.3428, 0.7569], ["O", 0.4047, 0.8162, 0.6803], ["O", 0.7633, 0.6935, 0.5054], ["Hf", 0.702, 0.1544, 0.713], ["O", 0.7432, 0.6683, 0.5925], ["O", 0.6255, 0.7249, 0.6931], ["Hf", 0.431, 0.74, 0.8954], ["O", 0.2144, 0.9573, 0.8197], ["O", 0.9852, 0.5522, 0.5114], ["Hf", 0.2885, 0.0393, 0.7585], ["O", 0.6102, 0.1305, 0.855], ["O", 0.5717, 0.4921, 0.656], ["O", 0.0747, 0.6798, 0.8365], ["O", 0.5637, 0.8389, 0.6153], ["O", 0.5432, 0.1487, 0.5941], ["O", 0.8303, 0.6493, 0.8496], ["O", 0.8111, 0.9824, 0.7111], ["Hf", 0.9775, 0.5937, 0.7003], ["O", 0.8417, 0.2282, 0.6763], ["O", 0.6409, 0.8146, 0.7793], ["O", 0.9141, 0.7723, 0.6842], ["O", 0.7387, 0.5121, 0.942], ["Zr", 0.7355, 0.8666, 0.6625], ["O", 0.9779, 0.5615, 0.6307], ["Hf", 0.992, 0.3027, 0.8849], ["O", 0.0675, 0.2839, 0.6602], ["Zr", 0.1837, 0.1295, 0.6474], ["Zr", 0.9806, 0.53, 0.8069], ["O", 0.4725, 0.0756, 0.5126], ["O", 0.6511, 0.9077, 0.5313], ["O", 0.0304, 0.0184, 0.5067], ["Zr", 0.9037, 0.2407, 0.6087], ["O", 0.5246, 0.2359, 0.9467], ["O", 0.0042, 0.3641, 0.5793], ["O", 0.834, 0.1159, 0.5617], ["Hf", 0.2471, 0.291, 0.8074], ["O", 0.3185, 0.041, 0.6027], ["O", 0.9668, 0.4316, 0.7371], ["O", 0.8748, 0.3719, 0.9871], ["O", 0.0329, 0.7094, 0.9476], ["O", 0.8659, 0.3692, 0.4735], ["O", 0.9945, 0.7861, 0.5661], ["O", 0.2617, 0.2371, 0.5106], ["O", 0.7542, 0.9237, 0.8425], ["O", 0.2588, 0.2733, 0.6115], ["O", 0.3738, 0.8779, 0.9862], ["O", 0.3799, 0.4116, 0.7648], ["Hf", 0.985, 0.9158, 0.7186], ["O", 0.5334, 0.5842, 0.4986], ["Hf", 0.5806, 0.3349, 0.6184], ["O", 0.8814, 0.8692, 0.9831], ["O", 0.5644, 0.2685, 0.6828], ["Hf", 0.836, 0.0208, 0.8905], ["Hf", 0.7237, 0.5209, 0.8769], ["O", 0.7443, 0.0286, 0.9478], ["Hf", 0.4481, 0.9729, 0.6481], ["O", 0.2782, 0.6615, 0.5023], ["Hf", 0.9911, 0.2479, 0.7243], ["Hf", 0.3677, 0.191, 0.5625], ["Hf", 0.8105, 0.7742, 0.8017], ["Hf", 0.5754, 0.971, 0.8144], ["O", 0.549, 0.5766, 0.7734], ["O", 0.157, 0.5145, 0.684], ["O", 0.0437, 0.4793, 0.8799], ["Hf", 0.9562, 0.9665, 0.5659], ["O", 0.5696, 0.6196, 0.8672], ["O", 0.0486, 0.0837, 0.6032], ["O", 0.1637, 0.2029, 0.7541], ["O", 0.4548, 0.3645, 0.5669], ["O", 0.4874, 0.8797, 0.862], ["O", 0.9659, 0.8652, 0.7834], ["O", 0.0476, 0.0736, 0.6942], ["Hf", 0.4879, 0.7485, 0.7449], ["Hf", 0.131, 0.4309, 0.6209], ["O", 0.2435, 0.5297, 0.585], ["O", 0.1203, 0.2292, 0.8503], ["Hf", 0.6565, 0.0836, 0.5436], ["O", 0.3745, 0.1574, 0.7989], ["O", 0.4079, 0.5895, 0.7032], ["Hf", 0.6252, 0.7331, 0.5488], ["O", 0.0972, 0.6618, 0.7459], ["O", 0.1893, 0.0153, 0.958], ["O", 0.6891, 0.1934, 0.4923], ["O", 0.3824, 0.4144, 0.475], ["O", 0.8454, 0.1911, 0.8675], ["Hf", 0.1935, 0.9847, 0.8918], ["O", 0.3193, 0.6984, 0.7768], ["Hf", 0.4668, 0.2133, 0.8845], ["O", 0.2477, 0.8049, 0.8982], ["O", 0.2312, 0.5476, 0.9526], ["O", 0.8519, 0.4057, 0.8368], ["Hf", 0.7249, 0.2504, 0.8132]]}, "structure_after_r2scan_melt": {"lattice_angstrom": [[10.88, 0.0, 0.0], [0.0, 10.88, 0.0], [0.0, 0.0, 29.698]], "sites_fractional": [["Si", 0.9931, 0.9851, 0.4552], ["Si", 0.2876, 0.2728, 0.4634], ["Si", 0.9747, 0.4853, 0.4625], ["Si", 0.2712, 0.7678, 0.4617], ["Si", 0.4598, 0.9936, 0.4697], ["Si", 0.7726, 0.2708, 0.4608], ["Si", 0.4854, 0.4865, 0.4543], ["Si", 0.7964, 0.7685, 0.462], ["Si", 0.1261, 0.3734, 0.4205], ["Si", 0.3797, 0.1279, 0.4153], ["Si", 0.1324, 0.8712, 0.413], ["Si", 0.3741, 0.6269, 0.4126], ["Si", 0.629, 0.3735, 0.4138], ["Si", 0.8787, 0.1268, 0.4146], ["Si", 0.6501, 0.8658, 0.4147], ["Si", 0.8801, 0.6203, 0.4126], ["Si", 0.0031, 0.2534, 0.3695], ["Si", 0.2519, 0.0048, 0.3687], ["Si", 0.0049, 0.7506, 0.3662], ["Si", 0.2435, 0.4967, 0.3682], ["Si", 0.5058, 0.2499, 0.3676], ["Si", 0.754, 0.0036, 0.3665], ["Si", 0.503, 0.7547, 0.3685], ["Si", 0.7485, 0.5012, 0.3676], ["Si", 0.125, 0.125, 0.3205], ["Si", 0.375, 0.375, 0.3205], ["Si", 0.125, 0.625, 0.3205], ["Si", 0.375, 0.875, 0.3205], ["Si", 0.625, 0.125, 0.3205], ["Si", 0.875, 0.375, 0.3205], ["Si", 0.625, 0.625, 0.3205], ["Si", 0.875, 0.875, 0.3205], ["Si", 0.0, 0.0, 0.2748], ["Si", 0.25, 0.25, 0.2748], ["Si", 0.0, 0.5, 0.2748], ["Si", 0.25, 0.75, 0.2748], ["Si", 0.5, 0.0, 0.2748], ["Si", 0.75, 0.25, 0.2748], ["Si", 0.5, 0.5, 0.2748], ["Si", 0.75, 0.75, 0.2748], ["Si", 0.125, 0.375, 0.229], ["Si", 0.375, 0.125, 0.229], ["Si", 0.125, 0.875, 0.229], ["Si", 0.375, 0.625, 0.229], ["Si", 0.625, 0.375, 0.229], ["Si", 0.875, 0.125, 0.229], ["Si", 0.625, 0.875, 0.229], ["Si", 0.875, 0.625, 0.229], ["Si", 0.0, 0.25, 0.1832], ["Si", 0.25, 0.0, 0.1832], ["Si", 0.0, 0.75, 0.1832], ["Si", 0.25, 0.5, 0.1832], ["Si", 0.5, 0.25, 0.1832], ["Si", 0.75, 0.0, 0.1832], ["Si", 0.5, 0.75, 0.1832], ["Si", 0.75, 0.5, 0.1832], ["Si", 0.125, 0.125, 0.1374], ["Si", 0.375, 0.375, 0.1374], ["Si", 0.125, 0.625, 0.1374], ["Si", 0.375, 0.875, 0.1374], ["Si", 0.625, 0.125, 0.1374], ["Si", 0.875, 0.375, 0.1374], ["Si", 0.625, 0.625, 0.1374], ["Si", 0.875, 0.875, 0.1374], ["Si", 0.9982, 0.0024, 0.0919], ["Si", 0.2489, 0.2471, 0.0905], ["Si", 0.9973, 0.5029, 0.0883], ["Si", 0.2498, 0.7451, 0.0925], ["Si", 0.5029, 0.9992, 0.0905], ["Si", 0.7489, 0.2498, 0.0921], ["Si", 0.5019, 0.4989, 0.0922], ["Si", 0.7492, 0.7453, 0.0883], ["Si", 0.1239, 0.372, 0.0438], ["Si", 0.3753, 0.1174, 0.0453], ["Si", 0.1251, 0.8794, 0.047], ["Si", 0.3696, 0.6166, 0.0454], ["Si", 0.6292, 0.3766, 0.0475], ["Si", 0.8635, 0.1185, 0.0443], ["Si", 0.6225, 0.8754, 0.0433], ["Si", 0.872, 0.6214, 0.0363], ["Si", 0.9763, 0.26, 0.0018], ["Si", 0.2653, 0.9775, 0.9978], ["Si", 0.9859, 0.7809, 0.9978], ["Si", 0.2766, 0.4631, 0.9977], ["Si", 0.4882, 0.2629, 0.0054], ["Si", 0.7629, 0.9781, 0.9929], ["Si", 0.4733, 0.7619, 0.0023], ["Si", 0.7648, 0.4592, 0.9923], ["Hf", 0.2719, 0.3002, 0.685], ["Zr", 0.2186, 0.7217, 0.5784], ["O", 0.0327, 0.0721, 0.6387], ["O", 0.6838, 0.4551, 0.7374], ["O", 0.3762, 0.8703, 0.472], ["O", 0.0423, 0.1883, 0.9607], ["O", 0.3887, 0.366, 0.9882], ["O", 0.2991, 0.6348, 0.7087], ["O", 0.4578, 0.4666, 0.7421], ["O", 0.9346, 0.4728, 0.5995], ["O", 0.3432, 0.7935, 0.623], ["Hf", 0.295, 0.522, 0.7717], ["O", 0.127, 0.867, 0.6753], ["Zr", 0.3904, 0.5963, 0.6457], ["O", 0.9258, 0.5023, 0.7755], ["O", 0.5379, 0.7044, 0.9577], ["Zr", 0.2413, 0.81, 0.9175], ["O", 0.8915, 0.8827, 0.4743], ["O", 0.9603, 0.2322, 0.5759], ["O", 0.5449, 0.916, 0.7928], ["O", 0.5069, 0.2725, 0.5821], ["O", 0.7526, 0.2911, 0.6245], ["Hf", 0.7346, 0.8881, 0.5684], ["O", 0.7013, 0.2116, 0.7506], ["O", 0.8774, 0.3617, 0.9822], ["Hf", 0.5756, 0.6231, 0.7406], ["O", 0.7407, 0.9858, 0.8673], ["Hf", 0.4267, 0.7986, 0.8329], ["O", 0.8176, 0.7601, 0.603], ["O", 0.8886, 0.1854, 0.7073], ["O", 0.4156, 0.0209, 0.6153], ["O", 0.2717, 0.2067, 0.5121], ["Hf", 0.5497, 0.3053, 0.7558], ["O", 0.5696, 0.521, 0.6213], ["O", 0.3802, 0.4092, 0.6494], ["Hf", 0.6552, 0.6446, 0.911], ["O", 0.0152, 0.6599, 0.7033], ["O", 0.8766, 0.3762, 0.4807], ["Hf", 0.0429, 0.5347, 0.6514], ["O", 0.2882, 0.2757, 0.9028], ["O", 0.5785, 0.7804, 0.5834], ["O", 0.0622, 0.5765, 0.8713], ["O", 0.6575, 0.9768, 0.6163], ["O", 0.5345, 0.7058, 0.6826], ["O", 0.6896, 0.5473, 0.8551], ["O", 0.7402, 0.5072, 0.5535], ["Hf", 0.5177, 0.8817, 0.643], ["O", 0.0735, 0.8679, 0.7697], ["O", 0.0657, 0.7473, 0.9506], ["O", 0.9056, 0.9661, 0.5759], ["O", 0.8109, 0.7144, 0.9213], ["Zr", 0.4392, 0.0071, 0.7458], ["O", 0.9923, 0.5669, 0.5084], ["Hf", 0.6393, 0.0921, 0.9176], ["O", 0.5003, 0.252, 0.6927], ["Zr", 0.9688, 0.8723, 0.6359], ["Zr", 0.1569, 0.9558, 0.8234], ["O", 0.4736, 0.0387, 0.5212], ["O", 0.7589, 0.7333, 0.5156], ["O", 0.0508, 0.0529, 0.4994], ["Zr", 0.8059, 0.3317, 0.5607], ["O", 0.5603, 0.1966, 0.9642], ["O", 0.2213, 0.3831, 0.7386], ["O", 0.5998, 0.957, 0.4558], ["Hf", 0.1894, 0.4481, 0.8865], ["O", 0.2248, 0.1361, 0.5949], ["O", 0.3048, 0.8919, 0.7799], ["O", 0.0619, 0.3227, 0.8842], ["O", 0.3411, 0.6929, 0.8835], ["O", 0.8259, 0.2984, 0.8176], ["O", 0.1437, 0.9078, 0.5883], ["O", 0.8045, 0.9996, 0.7845], ["O", 0.7111, 0.7233, 0.765], ["O", 0.0318, 0.6903, 0.6038], ["O", 0.3549, 0.8518, 0.9796], ["O", 0.889, 0.7573, 0.8268], ["Hf", 0.9503, 0.2478, 0.6475], ["O", 0.5426, 0.5612, 0.4963], ["Hf", 0.8898, 0.6225, 0.5614], ["O", 0.8858, 0.8867, 0.9846], ["O", 0.5562, 0.327, 0.8287], ["Hf", 0.9666, 0.7161, 0.8881], ["Hf", 0.977, 0.6706, 0.7709], ["O", 0.5933, 0.7758, 0.862], ["Hf", 0.7658, 0.0462, 0.7206], ["O", 0.2167, 0.7297, 0.5108], ["Hf", 0.2115, 0.7926, 0.7273], ["Hf", 0.3886, 0.1489, 0.5631], ["Hf", 0.7172, 0.8466, 0.8159], ["Hf", 0.3866, 0.2254, 0.8474], ["O", 0.0951, 0.8431, 0.8733], ["O", 0.2107, 0.5748, 0.6278], ["O", 0.2307, 0.5111, 0.9482], ["Hf", 0.0608, 0.0747, 0.565], ["O", 0.429, 0.1743, 0.7781], ["O", 0.5879, 0.9881, 0.7051], ["O", 0.3075, 0.9123, 0.8659], ["O", 0.1171, 0.3398, 0.6526], ["O", 0.2702, 0.1183, 0.6951], ["O", 0.0107, 0.0742, 0.8578], ["O", 0.9198, 0.4112, 0.6858], ["Hf", 0.2415, 0.995, 0.6449], ["Hf", 0.8433, 0.3646, 0.7439], ["O", 0.39, 0.6077, 0.5732], ["O", 0.7572, 0.2131, 0.8945], ["Hf", 0.5624, 0.343, 0.638], ["O", 0.4963, 0.1091, 0.8784], ["O", 0.2339, 0.1238, 0.8375], ["Hf", 0.5685, 0.6096, 0.5598], ["O", 0.858, 0.9231, 0.6859], ["O", 0.2136, 0.0046, 0.9461], ["O", 0.7247, 0.2294, 0.5115], ["O", 0.39, 0.3812, 0.4725], ["O", 0.3012, 0.4243, 0.8309], ["Hf", 0.1349, 0.1674, 0.9036], ["O", 0.1613, 0.6487, 0.7795], ["Hf", 0.71, 0.3736, 0.8608], ["O", 0.4383, 0.6648, 0.7868], ["O", 0.6999, 0.4754, 0.9411], ["O", 0.3611, 0.9004, 0.6967], ["Hf", 0.8463, 0.1163, 0.8397]]}, "structure_after_r2scan": {"lattice_angstrom": [[10.88, 0.0, 0.0], [0.0, 10.88, 0.0], [0.0, 0.0, 29.698]], "sites_fractional": [["Si", 0.9795, 0.9839, 0.4526], ["Si", 0.2755, 0.2741, 0.46], ["Si", 0.9714, 0.4897, 0.4595], ["Si", 0.2601, 0.7673, 0.4604], ["Si", 0.4471, 0.9949, 0.4696], ["Si", 0.7718, 0.2733, 0.4621], ["Si", 0.4732, 0.4879, 0.4545], ["Si", 0.7832, 0.7679, 0.4583], ["Si", 0.1238, 0.3795, 0.4182], ["Si", 0.3701, 0.1267, 0.4133], ["Si", 0.1242, 0.8732, 0.4121], ["Si", 0.3652, 0.6283, 0.4117], ["Si", 0.6252, 0.376, 0.4155], ["Si", 0.8695, 0.13, 0.4127], ["Si", 0.638, 0.869, 0.4144], ["Si", 0.8736, 0.6219, 0.4106], ["Si", 0.0019, 0.253, 0.3684], ["Si", 0.2486, 0.0001, 0.3665], ["Si", 0.0006, 0.7487, 0.3659], ["Si", 0.2447, 0.4991, 0.367], ["Si", 0.5028, 0.2483, 0.368], ["Si", 0.7494, 0.0013, 0.3662], ["Si", 0.4999, 0.7515, 0.3682], ["Si", 0.7455, 0.498, 0.3663], ["Si", 0.125, 0.125, 0.3205], ["Si", 0.375, 0.375, 0.3205], ["Si", 0.125, 0.625, 0.3205], ["Si", 0.375, 0.875, 0.3205], ["Si", 0.625, 0.125, 0.3205], ["Si", 0.875, 0.375, 0.3205], ["Si", 0.625, 0.625, 0.3205], ["Si", 0.875, 0.875, 0.3205], ["Si", 0.0, 0.0, 0.2748], ["Si", 0.25, 0.25, 0.2748], ["Si", 0.0, 0.5, 0.2748], ["Si", 0.25, 0.75, 0.2748], ["Si", 0.5, 0.0, 0.2748], ["Si", 0.75, 0.25, 0.2748], ["Si", 0.5, 0.5, 0.2748], ["Si", 0.75, 0.75, 0.2748], ["Si", 0.125, 0.375, 0.229], ["Si", 0.375, 0.125, 0.229], ["Si", 0.125, 0.875, 0.229], ["Si", 0.375, 0.625, 0.229], ["Si", 0.625, 0.375, 0.229], ["Si", 0.875, 0.125, 0.229], ["Si", 0.625, 0.875, 0.229], ["Si", 0.875, 0.625, 0.229], ["Si", 0.0, 0.25, 0.1832], ["Si", 0.25, 0.0, 0.1832], ["Si", 0.0, 0.75, 0.1832], ["Si", 0.25, 0.5, 0.1832], ["Si", 0.5, 0.25, 0.1832], ["Si", 0.75, 0.0, 0.1832], ["Si", 0.5, 0.75, 0.1832], ["Si", 0.75, 0.5, 0.1832], ["Si", 0.125, 0.125, 0.1374], ["Si", 0.375, 0.375, 0.1374], ["Si", 0.125, 0.625, 0.1374], ["Si", 0.375, 0.875, 0.1374], ["Si", 0.625, 0.125, 0.1374], ["Si", 0.875, 0.375, 0.1374], ["Si", 0.625, 0.625, 0.1374], ["Si", 0.875, 0.875, 0.1374], ["Si", 0.9986, 0.0026, 0.0913], ["Si", 0.2519, 0.2456, 0.0903], ["Si", 0.0046, 0.5025, 0.0899], ["Si", 0.2499, 0.7484, 0.0908], ["Si", 0.5027, 0.9989, 0.0899], ["Si", 0.7527, 0.2439, 0.0931], ["Si", 0.5017, 0.5014, 0.0921], ["Si", 0.7504, 0.7481, 0.0886], ["Si", 0.1309, 0.374, 0.0446], ["Si", 0.3805, 0.124, 0.0419], ["Si", 0.1272, 0.8807, 0.046], ["Si", 0.3755, 0.6219, 0.0445], ["Si", 0.6324, 0.3738, 0.0503], ["Si", 0.8692, 0.1203, 0.0442], ["Si", 0.6284, 0.8795, 0.0414], ["Si", 0.8839, 0.6283, 0.0411], ["Si", 0.9828, 0.2649, 0.0028], ["Si", 0.2651, 0.9826, 0.997], ["Si", 0.9893, 0.7841, 0.9968], ["Si", 0.2829, 0.4698, 0.9982], ["Si", 0.4989, 0.2709, 0.002], ["Si", 0.7683, 0.9856, 0.9909], ["Si", 0.4784, 0.767, 0.9998], ["Si", 0.7775, 0.4682, 0.0037], ["Hf", 0.2586, 0.3112, 0.6877], ["Zr", 0.202, 0.7221, 0.5767], ["O", 0.0119, 0.0286, 0.6369], ["O", 0.6613, 0.4431, 0.7263], ["O", 0.3662, 0.8698, 0.4718], ["O", 0.05, 0.2014, 0.9599], ["O", 0.3966, 0.3741, 0.9866], ["O", 0.2871, 0.6555, 0.7139], ["O", 0.4335, 0.4661, 0.7368], ["O", 0.9178, 0.4696, 0.5927], ["O", 0.3251, 0.804, 0.6268], ["Hf", 0.2739, 0.5349, 0.7691], ["O", 0.1035, 0.8426, 0.6745], ["Zr", 0.3701, 0.6135, 0.649], ["O", 0.8589, 0.4722, 0.7802], ["O", 0.5259, 0.7173, 0.9513], ["Zr", 0.2488, 0.8059, 0.9191], ["O", 0.8821, 0.8781, 0.4708], ["O", 0.938, 0.2152, 0.5873], ["O", 0.549, 0.8961, 0.7934], ["O", 0.4495, 0.2883, 0.5777], ["O", 0.6925, 0.2973, 0.6205], ["Hf", 0.7096, 0.8807, 0.5649], ["O", 0.6715, 0.2036, 0.7283], ["O", 0.8798, 0.3672, 0.9857], ["Hf", 0.5678, 0.615, 0.7374], ["O", 0.7462, 0.9827, 0.8644], ["Hf", 0.4289, 0.7773, 0.8359], ["O", 0.7866, 0.7485, 0.6006], ["O", 0.8842, 0.1577, 0.7014], ["O", 0.3875, 0.0319, 0.6178], ["O", 0.2478, 0.2123, 0.5088], ["Hf", 0.5268, 0.3053, 0.7462], ["O", 0.5457, 0.5283, 0.623], ["O", 0.351, 0.43, 0.6498], ["Hf", 0.6641, 0.6383, 0.9156], ["O", 0.9472, 0.6288, 0.6975], ["O", 0.8786, 0.3769, 0.476], ["Hf", 0.0199, 0.5246, 0.6457], ["O", 0.3014, 0.2881, 0.9017], ["O", 0.5497, 0.7864, 0.581], ["O", 0.0627, 0.5739, 0.8704], ["O", 0.6436, 0.9805, 0.6138], ["O", 0.518, 0.715, 0.6848], ["O", 0.7043, 0.5179, 0.8661], ["O", 0.7153, 0.5061, 0.554], ["Hf", 0.4985, 0.8947, 0.64], ["O", 0.0847, 0.9225, 0.7722], ["O", 0.067, 0.7486, 0.9494], ["O", 0.8827, 0.9453, 0.5724], ["O", 0.8171, 0.7232, 0.9169], ["Zr", 0.4386, 0.9911, 0.7505], ["O", 0.9803, 0.5731, 0.5055], ["Hf", 0.6559, 0.1169, 0.9122], ["O", 0.4459, 0.2475, 0.6873], ["Zr", 0.9421, 0.8488, 0.6336], ["Zr", 0.1738, 0.963, 0.8275], ["O", 0.4539, 0.0471, 0.5206], ["O", 0.7421, 0.7353, 0.5121], ["O", 0.0358, 0.0488, 0.4975], ["Zr", 0.7904, 0.3321, 0.5682], ["O", 0.5761, 0.2145, 0.9592], ["O", 0.1926, 0.396, 0.7399], ["O", 0.5876, 0.9541, 0.4576], ["Hf", 0.2036, 0.4624, 0.8856], ["O", 0.1844, 0.1305, 0.5922], ["O", 0.3131, 0.8707, 0.7861], ["O", 0.0767, 0.3329, 0.8804], ["O", 0.3203, 0.6726, 0.8783], ["O", 0.8484, 0.2459, 0.7919], ["O", 0.1347, 0.8999, 0.5831], ["O", 0.7953, 0.9869, 0.7784], ["O", 0.7205, 0.6995, 0.7636], ["O", 0.0082, 0.6886, 0.5961], ["O", 0.3551, 0.8561, 0.981], ["O", 0.8892, 0.751, 0.8225], ["Hf", 0.0038, 0.2129, 0.6522], ["O", 0.5175, 0.5653, 0.498], ["Hf", 0.8663, 0.6192, 0.5551], ["O", 0.8866, 0.8876, 0.983], ["O", 0.575, 0.3318, 0.814], ["Hf", 0.9744, 0.7189, 0.8847], ["Hf", 0.9168, 0.6377, 0.7639], ["O", 0.6003, 0.7532, 0.8603], ["Hf", 0.7544, 0.0276, 0.7142], ["O", 0.2067, 0.7224, 0.509], ["Hf", 0.1862, 0.8072, 0.7326], ["Hf", 0.35, 0.1496, 0.5599], ["Hf", 0.7181, 0.8383, 0.8175], ["Hf", 0.3941, 0.2419, 0.8454], ["O", 0.108, 0.8425, 0.8727], ["O", 0.1852, 0.5984, 0.6322], ["O", 0.2314, 0.5162, 0.9495], ["Hf", 0.0296, 0.0576, 0.5626], ["O", 0.4221, 0.1659, 0.7755], ["O", 0.5699, 0.9747, 0.7025], ["O", 0.3343, 0.9065, 0.872], ["O", 0.1213, 0.3611, 0.6461], ["O", 0.1778, 0.1462, 0.6827], ["O", 0.0251, 0.0747, 0.8579], ["O", 0.9185, 0.3794, 0.6789], ["Hf", 0.2118, 0.9852, 0.6427], ["Hf", 0.8162, 0.3283, 0.7295], ["O", 0.366, 0.6182, 0.5766], ["O", 0.7712, 0.2254, 0.875], ["Hf", 0.5185, 0.3474, 0.6326], ["O", 0.5127, 0.1295, 0.8737], ["O", 0.2501, 0.1295, 0.8403], ["Hf", 0.546, 0.6092, 0.5607], ["O", 0.8285, 0.8906, 0.6828], ["O", 0.215, 0.0069, 0.9451], ["O", 0.7336, 0.2332, 0.5137], ["O", 0.3789, 0.3797, 0.4713], ["O", 0.3072, 0.4298, 0.8273], ["Hf", 0.1424, 0.1804, 0.9033], ["O", 0.111, 0.6534, 0.772], ["Hf", 0.7447, 0.3763, 0.8328], ["O", 0.4432, 0.6487, 0.787], ["O", 0.6995, 0.5135, 0.9607], ["O", 0.3178, 0.9361, 0.7026], ["Hf", 0.8614, 0.0984, 0.8316]]}, "definitions": "The barrier for holes is the channel's valence edge less the insulator's, and that for electrons is the insulator's conduction edge less the channel's. By our own rule, the glass's valence edge passes over one filled level for every 20 anions, which in oxides usually puts it 0.2 to 0.7 eV under the highest, and with nitrogen can put it further. Its conduction edge passes over up to as many empty levels that are spread over fewer than ten atoms.", "run_times": ["r²SCAN and HSE06 on the channel's crystal in our DFT code (8 atoms): 26 s on 16 vCPUs (Intel Xeon).", "melt, quench and vibrations of the glass with PET-MAD, 6 runs (105 atoms): 1,433 to 2,146 s each on 4 vCPUs (AMD EPYC).", "r²SCAN relaxation of the glass in our DFT code, 6 runs (105 atoms): 159 to 619 s each on 16 vCPUs (AMD EPYC, Intel Xeon).", "levels of the glass in our DFT code, once with HSE06 and twice with dielectric-dependent PBE0, 6 runs (105 atoms): 418 to 557 s each on 16 vCPUs (AMD EPYC).", "melt and quench of the insulator on the channel with PET-MAD, 4 runs (209 atoms): 615 to 1,615 s each on 16 vCPUs (AMD EPYC, Intel Xeon).", "r²SCAN dynamics of the stack in our DFT code, 156 runs (209 atoms): 478 to 2,269 s each on 16 vCPUs (AMD EPYC, Intel Xeon).", "r²SCAN relaxation of the stack in our DFT code, 8 runs (209 atoms): 127 to 247 s each on 16 vCPUs (AMD EPYC, Intel Xeon)."]}